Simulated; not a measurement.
{"formula": "ZrMo2", "space_group": "Fd-3m", "property": "the elastic constants, and the bulk, shear and Young's moduli", "method": {"name": "small strains, starting from the crystal as relaxed in r²SCAN+D3", "program": "our DFT code", "run_in": "r²SCAN+D3", "as_run": ["Our DFT code strained the relaxed crystal, in r²SCAN+D3."], "in_general": "The cell is strained slightly along each independent direction, its atoms are relaxed, and the elastic constants are read from the stresses, in the ground state's own method and magnetic order. The moduli are Hill's means for a dense polycrystal at 0 K. They say how a perfect crystal gives at first, and nothing of when it yields or breaks. Our DFT code, VASP or ABINIT gives the forces and stresses, and our own scripts fit the constants to them. Outside our DFT code they also relax the atoms, and they correct VASP's stress for its cutoff."}, "notes": ["Our DFT code strained the relaxed crystal, in r²SCAN+D3."], "structure": {"origin_choice": 2, "cell": {"a": 7.563}, "sites": [["Zr", "8a", 0.125, 0.125, 0.125], ["Mo", "16d", 0.5, 0.5, 0.5]], "relaxed_in": "r²SCAN+D3", "starting_structure": "a measured one from the Crystallography Open Database"}, "values": {"bulk_modulus_in_GPa": 201, "shear_modulus_in_GPa": 62, "Young's_modulus_in_GPa": 169}, "notes_on_the_results": {"notes": ["Elastic constants in GPa (atoms relaxed under strains of about 2%): C₁₁ = 273, C₁₂ = 165, C₄₄ = 68.5.", "A polycrystal, by Hill's mean: bulk modulus 201 GPa, shear modulus 62.1 GPa, Young's modulus 169 GPa, Poisson's ratio 0.36."]}, "run_times": {"this_calculation": ["Our DFT code, r²SCAN+D3 relaxation in a fixed cell for the elastic constants, 2 runs (6 atoms, 13×13×13 k-mesh, 3 steps): 24 to 29 s each on 16 vCPUs (AMD EPYC)."]}}